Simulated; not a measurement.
{"material": "Nb₃Os on CdS(000-1)", "family": "metallic compounds on III–V and II–VI semiconductors", "design": {"semiconductor": "CdS", "face": "(000-1)", "contact": "Nb3Os"}, "name": "Nb₃Os on CdS(000-1)", "semiconductor": "CdS", "semiconductor_face": "(000-1)", "contact": "Nb3Os", "contact_structure": "relaxed from COD 1523064", "contact_space_group": "Pm-3n", "spin": "none, so any magnetic order is left out", "terminating_element": null, "segregated_element": null, "method": "Periodic cells of alternating semiconductor and contact, each with two interfaces and its own orientation of the contact, which takes the strain. The learned potential PET-MAD chose each cell's endings and arrangement. Our DFT code then relaxed all but the semiconductor's middle in r²SCAN (PAW, 480 eV). A barrier joins r²SCAN's Fermi level to the bulk's HSE06 band edges through the electrostatic potential in that middle, with spin–orbit coupling in the valence edge. It is the named face's, and the interface energy is the mean of that face's and the opposite one's. The interface energy is against the bulk semiconductor and the strained contact, whose strain energy is the learned potential's, at the chemical potentials given, which are in the middle of any range that is left free, and against the pure element for any added atoms. That with no reservoir has each cell at the potentials that favour it least, of those that the two crystals allow. A relaxation has settled once its forces are under 0.12 eV/Å and the next step promises under 0.03 eV, or once they are under 0.35 eV/Å and two steps have gained under 0.03 eV.", "check_against_measurements": {"summary": "This method failed its comparison with measurements on such contacts. Against 47 published barriers of cleanly laid contacts on III–V crystals, nearly all pure metals and two on an antimony-covered face, it was 0.30 eV off (root mean square), and 0.19 eV too low on average. The difference between two contacts on one crystal was 0.22 eV off, which is worse than the 0.17 eV of predicting none, though the difference between two semiconductors under one metal did beat that. These compounds, the ordered alloys and interface energies are unchecked. So these values are this method's, and aren't known to be a real contact's.", "properties": {}}, "notes": ["with one cell, the barrier is that of the arrangement found, and another search could give a different one", "on this polar face the barrier is rough, as the potential's slope in the semiconductor's middle is followed in a straight line to the face", "every interface is clean and at 0 K; the search lets the outer 3 to 4 Å of each crystal mix, which for a reactive metal can take up most or all of the contact, as that may be only 11 Å thick", "the search is short and can miss the lowest arrangement, and the barriers have no image lowering or band bending", "the k-mesh is shifted to leave out the zone's centre, so states at a band's very edge aren't sampled; a negative barrier means that the Fermi level lies in the band, and its size is rough", "VASP supplied the band edges' small steps from the k-mesh to the true extrema, and the spin–orbit shift", "the search could add or remove outer atoms, so the element that meets the contact needn't be the one that usually ends this face", "the comparison with measurements above has no II–VI crystal; in a separate one, electron barriers on ZnS, ZnTe and CdTe were nearly 0.4 eV too low"], "caution": "Some of these results are doubtful; see the notes after them.", "electron_barrier_eV": 0.18, "hole_barrier_eV": 1.99, "hse06_band_gap_eV": 2.16, "interface_energy_J_per_m2": 0.17, "interface_energy_with_no_reservoir_J_per_m2": 1.04, "values_are": "means over the cells", "cells_without_a_result": 0, "barrier_standard_error_eV": 0.14, "barrier_standard_error_is": "from the 0.14 eV by which such a contact's cells usually scatter", "chemical_potentials_against_the_elements_eV": {"Cd": -0.81, "S": -0.81, "Nb": -0.2, "Os": -0.61}, "cells": [{"contact_face": "(111)", "contact_strains_percent": [-0.8, -0.8], "area_angstrom2": 45.2, "formula": "Cd20Nb31Os9S25", "electron_barrier_eV": 0.18, "hole_barrier_eV": 1.99, "interface_energy_J_per_m2": 0.17, "rough_electron_barrier_at_the_opposite_face_eV": -0.22, "k_mesh": [4, 4, 1], "largest_force_eV_per_angstrom": 0.106, "relaxation_settled": true, "thickest_mixed_layer_angstrom": 1.2, "contact_atoms": 40, "contact_atoms_over_3.6_angstrom_from_the_semiconductors": 25, "structure_from_the_learned_potential": {"lattice_angstrom": [[6.256, 3.612, 0.0], [-6.256, 3.612, 0.0], [-1.983, -1.612, 39.242]], "species": ["Nb", "Nb", "Nb", "Os", "Nb", "Nb", "Nb", "Os", "Nb", "Nb", "Nb", "S", "S", "S", "S", "Cd", "Cd", "Cd", "S", "S", "S", "Cd", "Cd", "Cd", "S", "S", "S", "Cd", "Cd", "Cd", "S", "S", "S", "Cd", "Cd", "Cd", "S", "S", "S", "Cd", "Cd", "Cd", "S", "S", "S", "Cd", "Cd", "Cd", "S", "S", "S", "Cd", "Cd", "S", "S", "Nb", "S", "Nb", "Nb", "Nb", "Os", "Nb", "Nb", "Nb", "Os", "Nb", "Nb", "Nb", "Os", "Nb", "Nb", "Nb", "Os", "Nb", "Nb", "Nb", "Os", "Nb", "Nb", "Nb", "Os", "Nb", "Nb", "Nb", "Os"], "cartesian_positions_angstrom": [[2.572, 1.531, -15.426], [-0.563, 5.096, -15.427], [4.176, 4.209, -15.426], [-0.023, 2.406, -14.736], [-2.627, 3.275, -14.051], [-5.727, 3.33, -14.05], [2.026, 4.228, -14.046], [4.148, 2.406, -13.047], [-0.106, 4.195, -12.462], [-1.521, 1.444, -12.461], [1.564, 1.587, -12.459], [-2.618, 4.003, -11.624], [-0.112, 6.588, -11.621], [2.665, 3.852, -11.62], [-0.021, 2.41, -10.73], [2.047, 3.58, -8.866], [-2.022, 3.596, -8.866], [-0.004, 0.066, -8.863], [0.016, 4.873, -8.079], [-4.122, 4.789, -8.079], [4.127, 4.802, -8.075], [-4.17, 4.816, -5.5], [-2.085, 1.204, -5.5], [0.0, 4.816, -5.5], [-2.085, 3.612, -4.666], [0.0, 0.0, -4.666], [2.085, 3.612, -4.666], [-2.085, 3.612, -2.112], [0.0, 0.0, -2.112], [2.085, 3.612, -2.112], [-4.17, 4.816, -1.277], [-2.085, 1.204, -1.277], [0.0, 4.816, -1.277], [-4.17, 4.816, 1.277], [-2.085, 1.204, 1.277], [0.0, 4.816, 1.277], [-2.085, 3.612, 2.112], [0.0, 0.0, 2.112], [2.085, 3.612, 2.112], [-2.085, 3.612, 4.666], [0.0, 0.0, 4.666], [2.085, 3.612, 4.666], [-4.17, 4.816, 5.5], [-2.085, 1.204, 5.5], [0.0, 4.816, 5.5], [-4.015, 4.844, 8.001], [-0.05, 4.679, 8.049], [4.06, 4.879, 8.065], [0.013, 7.206, 8.436], [2.045, 3.574, 8.968], [-2.09, 3.605, 9.206], [0.316, 0.699, 10.731], [1.466, 3.134, 11.48], [4.007, 4.656, 11.598], [-0.129, 5.404, 11.784], [-1.809, 3.599, 11.836], [-3.883, 4.268, 13.04], [4.37, 2.711, 13.301], [-0.515, 1.83, 13.329], [2.509, 5.273, 13.42], [0.061, 4.414, 14.024], [2.157, 2.608, 14.802], [-5.66, 3.557, 14.854], [-2.491, 3.455, 14.913], [4.228, 4.408, 15.577], [-1.484, 5.352, 16.29], [0.089, 2.587, 16.329], [1.623, 5.301, 16.346], [-4.09, 4.405, 17.08], [-2.014, 2.601, 17.812], [2.684, 3.496, 17.789], [5.818, 3.514, 17.813], [0.073, 4.409, 18.562], [-4.093, 2.594, 19.306], [-2.521, 5.312, 19.293], [0.599, 1.702, 19.306], [4.249, 4.404, 20.049], [0.082, 6.218, 20.804], [-1.491, 3.506, 20.802], [1.647, 3.501, 20.805], [-4.091, 4.407, 21.54], [4.253, 2.598, 22.283], [-0.444, 1.704, 22.284], [2.684, 5.307, 22.285], [0.079, 4.406, 23.018]]}, "structure_relaxed_in_r2scan": {"lattice_angstrom": [[6.256, 3.612, 0.0], [-6.256, 3.612, 0.0], [-1.972, -1.598, 39.282]], "species": ["Nb", "Nb", "Nb", "Os", "Nb", "Nb", "Nb", "Os", "Nb", "Nb", "Nb", "S", "S", "S", "S", "Cd", "Cd", "Cd", "S", "S", "S", "Cd", "Cd", "Cd", "S", "S", "S", "Cd", "Cd", "Cd", "S", "S", "S", "Cd", "Cd", "Cd", "S", "S", "S", "Cd", "Cd", "Cd", "S", "S", "S", "Cd", "Cd", "Cd", "S", "S", "S", "Cd", "Cd", "S", "S", "Nb", "S", "Nb", "Nb", "Nb", "Os", "Nb", "Nb", "Nb", "Os", "Nb", "Nb", "Nb", "Os", "Nb", "Nb", "Nb", "Os", "Nb", "Nb", "Nb", "Os", "Nb", "Nb", "Nb", "Os", "Nb", "Nb", "Nb", "Os"], "cartesian_positions_angstrom": [[2.585, 1.532, -15.423], [-0.536, 5.088, -15.441], [4.177, 4.204, -15.436], [-0.027, 2.399, -14.714], [-2.626, 3.259, -14.024], [-5.726, 3.352, -14.03], [2.037, 4.243, -14.021], [4.139, 2.423, -13.059], [-0.163, 4.204, -12.46], [-1.487, 1.413, -12.442], [1.61, 1.625, -12.446], [-2.628, 3.978, -11.576], [-0.07, 6.579, -11.596], [2.664, 3.876, -11.593], [-0.002, 2.413, -10.686], [2.018, 3.568, -8.894], [-2.032, 3.583, -8.892], [-0.018, 0.073, -8.902], [-0.003, 4.882, -8.062], [-4.13, 4.779, -8.056], [4.102, 4.79, -8.06], [-4.17, 4.816, -5.5], [-2.085, 1.204, -5.5], [0.0, 4.816, -5.5], [-2.085, 3.612, -4.666], [0.0, 0.0, -4.666], [2.085, 3.612, -4.666], [-2.085, 3.612, -2.112], [0.0, 0.0, -2.112], [2.085, 3.612, -2.112], [-4.17, 4.816, -1.277], [-2.085, 1.204, -1.277], [0.0, 4.816, -1.277], [-4.17, 4.816, 1.277], [-2.085, 1.204, 1.277], [0.0, 4.816, 1.277], [-2.085, 3.612, 2.112], [0.0, 0.0, 2.112], [2.085, 3.612, 2.112], [-2.085, 3.612, 4.666], [0.0, 0.0, 4.666], [2.085, 3.612, 4.666], [-4.17, 4.816, 5.5], [-2.085, 1.204, 5.5], [0.0, 4.816, 5.5], [-4.045, 4.828, 8.018], [-0.041, 4.667, 8.068], [4.068, 4.863, 8.078], [0.007, 7.187, 8.471], [2.054, 3.56, 8.95], [-2.096, 3.592, 9.159], [0.293, 0.66, 10.806], [1.468, 3.084, 11.521], [3.982, 4.686, 11.58], [-0.094, 5.336, 11.784], [-1.808, 3.581, 11.832], [-3.899, 4.219, 13.047], [4.45, 2.734, 13.306], [-0.585, 1.838, 13.362], [2.523, 5.233, 13.44], [0.043, 4.398, 14.059], [2.164, 2.596, 14.781], [-5.685, 3.572, 14.873], [-2.503, 3.497, 14.931], [4.229, 4.418, 15.58], [-1.464, 5.346, 16.318], [0.09, 2.604, 16.344], [1.629, 5.321, 16.353], [-4.073, 4.427, 17.096], [-1.996, 2.62, 17.832], [2.684, 3.521, 17.803], [5.819, 3.53, 17.825], [0.085, 4.428, 18.584], [-4.081, 2.612, 19.325], [-2.507, 5.33, 19.33], [0.606, 1.712, 19.332], [4.257, 4.424, 20.074], [0.087, 6.228, 20.837], [-1.478, 3.519, 20.834], [1.658, 3.523, 20.832], [-4.085, 4.426, 21.584], [4.272, 2.619, 22.326], [-0.425, 1.71, 22.319], [2.691, 5.33, 22.33], [0.087, 4.425, 23.071]]}}], "notes_on_the_results": {"notes": ["in cell 1 the two interfaces together are rich in the semiconductor's anions, as the search could choose among a face's endings and add atoms; a real contact with fewer to draw on could have another barrier", "at electron barriers under 0.18 eV the Fermi level is inside r²SCAN's own conduction band, whose electrons may hold the barrier up", "the search could add or remove atoms at the chemical potentials given, as if from a reservoir, and the interface energy includes what that gained; had the two crystals been their only source, with pure elements left over, the same cells would give 1.04 J/m², or less if those elements reacted in turn", "the calculated gap is 0.2 to 0.4 eV narrower than the measured one"]}, "run_times": ["structure search with the learned potential PET-MAD, 2 runs (85 to 139 atoms): 596 to 851 s each on 16 vCPUs (AMD EPYC, Intel Xeon).", "r²SCAN relaxation in our DFT code (85 atoms): 136 s on 16 vCPUs (Intel Xeon).", "r²SCAN single point in our DFT code (85 atoms): 438 s on 16 vCPUs (AMD EPYC)."]}